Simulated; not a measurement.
{"formula": "HfCo2P2", "space_group": "I4/mmm", "property": "relaxed structure and formation energy", "method": {"name": "r²SCAN", "program": "dft", "known_error": "On magnetic metals in our tests, it missed measured formation enthalpies by 0.08 eV per atom and volumes by 2% on average. Its competing phases and elements may have used any of our builds. Put on one zero, their energies agreed within 0.13 meV per atom in nine of ten, but about one magnetic run in fifty ended in another state."}, "notes": ["A learned potential took the relaxation's first steps, and DFT finished it. No distortion of lower symmetry was looked for, except any that an order of spins or orbitals brings, so the crystal may be unstable against one.", "The values with spin–orbit coupling rest on a further run, with no atom moved and the spins started along c. All the others leave it out.", "The hull is built from a list of measured and predicted phases of these elements, in the same method. Most of those were relaxed by a learned potential and then loosely by DFT, which in a few left the potential's cell as it was.", "In our tests the cohesive energies of 22 transition metals missed by 0.4 eV per atom on average, and a compound carries its elements' errors in proportion.", "The states at the Fermi level are averaged over about 0.1 eV.", "The formation energy is relative to hcp Hf, ferromagnetic fcc Co (lower in r²SCAN than its usual form) and black P (measured enthalpies usually start from red P or else from white P, which lies higher).", "Our list of phases has no other structure of this formula, so none was compared.", "r²SCAN puts the magnetic metals Cr, Fe and Co too low in energy beside many of their compounds, so one that has been made can seem unstable, most of all where that element is among its competing phases. In our tests, the formation energies of CoSb, Co₂P, Zr₂Co, HfCo₂, FeGe, FeSi and Cr₃Si lay about 0.1 to 0.2 eV per atom above measured ones, but those of Pt's alloys with Cr or Fe (CrPt₃, FePt, FePt₃ and Fe₃Pt) lay about as far below.", "r²SCAN can give a metal moments that are too large, or that the real one lacks, and can choose the wrong order."], "values": {"formation_energy_eV_per_atom": -0.837, "energy_above_hull_meV_per_atom": 61, "cohesive_energy_eV_per_atom": 5.35, "band_gap_eV": 0.0, "states_at_fermi_level_per_eV_per_atom": 0.18, "unenhanced_sommerfeld_coefficient_mJ_per_K2_per_mol_of_atoms": 0.43, "density_g_per_cm3": 9.55, "volume_Å3_per_atom": 12.46, "magnetic_order": "antiferromagnetic", "kind_of_order_is_decided_in_this_method": true, "net_moment_μB_per_formula_unit": 0.0, "formation_energy_with_spin_orbit_eV_per_atom": -0.834, "band_gap_with_spin_orbit_eV": 0.0, "states_at_fermi_level_with_spin_orbit_per_eV_per_atom": 0.18, "dimensions_of_bonding": 3, "is_polar": false, "nearest_neighbours_Å": {"Co–P": 2.19, "Hf–P": 2.83}, "neighbours": {"Hf": "8 P at 2.83 Å, 8 Co at 2.95 Å and 4 Hf at 3.68 Å [2 more P at 3.49 Å]", "Co": "4 P at 2.19 Å, 4 Co at 2.60 Å and 4 Hf at 2.95 Å [CoP₄ tetrahedron, angles 107 to 114°]", "P": "4 Co at 2.19 Å, 1 P at 2.23 Å and 4 Hf at 2.83 Å"}, "lowest_mixture_of_other_formulas": [{"formula": "Hf2Co4P3", "space_group": "P-62m", "share_of_atoms": 0.771, "formation_energy_eV_per_atom": -0.943, "structure_is_from": "the Materials Project"}, {"formula": "CoP2", "space_group": "P2_1/c", "share_of_atoms": 0.171, "formation_energy_eV_per_atom": -0.519, "structure_is_from": "the Materials Project"}, {"formula": "HfP", "space_group": "P6_3/mmc", "share_of_atoms": 0.057, "formation_energy_eV_per_atom": -1.437, "structure_is_from": "the Materials Project"}], "energy_above_that_mixture_meV_per_atom": 61}, "structure": {"cell": {"a": 3.679, "c": 9.204}, "sites": [["Hf", "2a", 0, 0, 0], ["Co", "4d", 0, 0.5, 0.25], ["P", "4e", 0, 0, 0.379]], "relaxed_in": "r²SCAN", "before_relaxation": {"source": "a calculated one from the Alexandria database", "space_group": "I4/mmm", "cell": {"a": 3.699, "c": 9.259}, "sites": [["Hf", "2a", 0, 0, 0], ["Co", "4d", 0, 0.5, 0.25], ["P", "4e", 0, 0, 0.3794]]}}, "notes_on_the_results": {"notes": ["Through its 8 P, Hf shares faces with 4 Hf, edges with 4 Hf and 8 Co, and corners with 16 Co. Through its 4 P, Co shares edges with 4 Hf and 4 Co, and corners with 8 Hf and 4 Co (Co–P–Co 114°).", "Its electrons could fill whole bands, but these overlap the next by at least 1.04 eV."]}, "run_times": {"relaxation_and_ground_state": ["The learned potential PET-OMat, first guess at the structure, which DFT may not use (5 atoms): 9 s on 4 vCPUs (Intel Xeon).", "r²SCAN single point, 7 runs: from 6 s (5 atoms, 147 k-points, spin-polarised) to 17 s (5 atoms, 1,568 k-points, spin-polarised) on 4 vCPUs (Intel Xeon), summing to 85 s.", "r²SCAN single point, 6 runs (spin-polarised): from 6 s (10 atoms, 432 k-points, light settings) to 26 s (20 atoms, 256 k-points, light settings) on 16 vCPUs, summing to 96 s.", "r²SCAN relaxation (5 atoms, 576 k-points, spin-polarised, 6 steps): 10 s on 4 vCPUs (AMD EPYC).", "r²SCAN relaxation (10 atoms, 294 k-points, spin-polarised, 5 steps): 19 s on 16 vCPUs (Intel Xeon).", "r²SCAN single point, 2 runs (spin-polarised, light settings): 42 s (5 atoms, 864 k-points) and 1.7 min (10 atoms, 432 k-points) on 4 vCPUs (Intel Xeon).", "r²SCAN single point with band energies (10 atoms, 784 k-points, bands at 178 k-points, spin-polarised): 27 s on 16 vCPUs (Intel Xeon).", "r²SCAN single point with density of states (10 atoms, 144 k-points, 1,152-point k-mesh for the density of states, spin-polarised): 15 s on 16 vCPUs (Intel Xeon).", "r²SCAN+SOC single point with density of states (10 atoms, 144 k-points, 1,152-point k-mesh for the density of states): 32 s on 16 vCPUs (Intel Xeon).", "Together these used 67 vCPU-minutes."]}}